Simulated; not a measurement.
{"formula": "YScGa2", "space_group": "Amm2", "property": "relaxed structure and formation energy", "method": {"name": "r²SCAN", "program": "dft", "known_error": "On alloys and other crystals with few anions or none in our tests, it missed measured formation enthalpies by 0.05 eV per atom and volumes by 1.5% on average. Its competing phases and elements may have used any of our builds. Put on one zero, their energies agreed within 0.13 meV per atom in nine of ten, but about one magnetic run in fifty ended in another state."}, "notes": ["A learned potential took the relaxation's first steps, and DFT finished it. No distortion of lower symmetry was looked for, except any that an order of spins or orbitals brings, so the crystal may be unstable against one.", "The hull is built from a list of measured and predicted phases of these elements, in the same method. Most of those were relaxed by a learned potential and then loosely by DFT, which in a few left the potential's cell as it was.", "In our tests the cohesive energies of 22 transition metals missed by 0.4 eV per atom on average, and a compound carries its elements' errors in proportion.", "The states at the Fermi level are averaged over about 0.1 eV.", "A label such as Ga1 counts that element's sites, in the structure's order.", "The formation energy is relative to hcp Y (ferromagnetic in r²SCAN, unlike the real metal; the moments lower that metal by about 40 meV per Y atom), hcp Sc (ferromagnetic in r²SCAN, unlike the real metal; the moments lower that metal by about 40 meV per Sc atom) and α-Ga.", "Our list of phases has no other structure of this formula, so none was compared."], "caution": "Some of these results are doubtful; see the notes after them.", "values": {"formation_energy_eV_per_atom": -0.703, "energy_above_hull_meV_per_atom": 31, "cohesive_energy_eV_per_atom": 4.16, "band_gap_eV": 0.0, "states_at_fermi_level_per_eV_per_atom": 0.61, "unenhanced_sommerfeld_coefficient_mJ_per_K2_per_mol_of_atoms": 1.44, "density_g_per_cm3": 5.16, "volume_Å3_per_atom": 21.98, "magnetic_order": "ferromagnetic", "kind_of_order_is_decided_in_this_method": false, "net_moment_μB_per_formula_unit": 0.39, "dimensions_of_bonding": 3, "is_polar": true, "nearest_neighbours_Å": {"Ga–Ga": 2.56, "Sc–Ga": 2.95, "Y–Ga": 2.96}, "neighbours": {"Y": "7 Ga (1 at 2.96, 4 at 2.97 and 2 at 3.12 Å) and 6 Sc (2 at 3.53 and 4 at 3.73 Å)", "Sc": "7 Ga (4 at 2.95, 2 at 3.04 and 1 at 3.07 Å) and 6 Y (2 at 3.53 and 4 at 3.73 Å)", "Ga1": "2 Ga at 2.56 Å (102° apart), 4 Sc at 2.95 Å and 3 Y (1 at 2.96 and 2 at 3.12 Å)", "Ga2": "2 Ga at 2.56 Å (102° apart), 4 Y at 2.97 Å and 3 Sc (2 at 3.04 and 1 at 3.07 Å)"}, "shortest_distances_of_other_pairs_Å": {"Y–Y": 3.98, "Sc–Sc": 3.98}, "lowest_mixture_of_other_formulas": [{"formula": "Y2Sc3Ga4", "space_group": "P2_1/c", "share_of_atoms": 0.75, "formation_energy_eV_per_atom": -0.721, "structure_is_from": "Alexandria"}, {"formula": "YGa2", "space_group": "P6/mmm", "share_of_atoms": 0.25, "formation_energy_eV_per_atom": -0.773, "structure_is_from": "the Materials Project"}], "energy_above_that_mixture_meV_per_atom": 31}, "structure": {"cell": {"a": 3.981, "b": 4.186, "c": 10.551}, "sites": [["Y", "2a", 0, 0, 0], ["Sc", "2b", 0.5, 0, 0.2762], ["Ga", "2a", 0, 0, 0.7199], ["Ga", "2b", 0.5, 0, 0.5676]], "relaxed_in": "r²SCAN", "before_relaxation": {"source": "a calculated one from the Open Quantum Materials Database", "space_group": "Amm2", "cell": {"a": 3.973, "b": 4.198, "c": 10.6}, "sites": [["Y", "2a", 0, 0, 0], ["Sc", "2b", 0.5, 0, 0.2776], ["Ga", "2a", 0, 0, 0.7219], ["Ga", "2b", 0.5, 0, 0.5651]]}}, "notes_on_the_results": {"notes": ["The relaxed crystal is itself among the listed phases, one from OQMD.", "The magnetic order is undecided, since a rougher run with opposed spins, which are slight within the atomic spheres, ended near or below parallel spins and wasn't followed up. DFT often gives a metal weak moments that the real one lacks, so this one's may not be real."]}, "run_times": {"relaxation_and_ground_state": ["The learned potential PET-MAD, first guess at the structure, which DFT may not use (4 atoms): 12 s on 4 vCPUs (AMD EPYC).", "r²SCAN single point, 8 runs: from 11 s (4 atoms, 480 k-points, light settings) to 1.8 min (8 atoms, 240 k-points, spin-polarised, light settings) on 4 vCPUs (AMD EPYC), summing to 4.4 min.", "r²SCAN single point, 2 runs (8 atoms, spin-polarised, light settings): 14 s (256 k-points) and 15 s (240 k-points) on 16 vCPUs (AMD EPYC).", "r²SCAN relaxation, 3 runs (4 atoms): from 12 s (448 k-points, spin-polarised, 4 steps) to 66 s (2,496 k-points, spin-polarised, 5 steps) on 16 vCPUs (AMD EPYC), summing to 1.8 min.", "r²SCAN single point with band energies (4 atoms, 2,496 k-points, bands at 401 k-points, spin-polarised): 31 s on 16 vCPUs (AMD EPYC).", "Together these used 63 vCPU-minutes."]}}